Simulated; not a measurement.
{"formula": "Ge3SiTe4", "space_group": "Pmn2_1", "property": "electric field gradients and quadrupole couplings", "method": {"name": "r²SCAN+rVV10", "program": "dft", "known_error": "In our tests on 74 crystals, 83 quadrupole couplings of various elements lay typically 10% from the measured ones, and within 25% four times in five, though small ones can be far off."}, "notes": ["The gradients are for atoms at rest. Vzz is the tensor's principal value of largest size. A coupling is the size of eQVzz/h, for the isotope's tabulated quadrupole moment Q (Stone, IAEA, INDC(NDS)-0833, 2021). A site's number counts its element's sites in the structure's order.", "Spin–orbit coupling is left out, which can move the gradients at and beside Te. In our tests it moved some heavy elements' by next to nothing, and Bi's in Bi₂Se₃ by over half.", "The remaining notes are on the crystal's structure and ground state.", "The ground state's two gaps alone don't show whether spin–orbit coupling has inverted the bands."], "caution": "Some of these results are doubtful; see the notes after them.", "values": {"sites": {"Ge1": {"Vzz_1e21_V_per_m2": -2.05, "asymmetry": 0.1, "Vzz_axis": "at 13° to its shortest bond (to Te)", "isotope": "73Ge", "quadrupole_coupling_size_MHz": 9.7, "highest_NQR_line_MHz": 1.62}, "Ge2": {"Vzz_1e21_V_per_m2": -2.34, "asymmetry": 0.02, "Vzz_axis": "towards a neighbouring Te", "isotope": "73Ge", "quadrupole_coupling_size_MHz": 11.1, "highest_NQR_line_MHz": 1.85}, "Si": {"Vzz_1e21_V_per_m2": -1.42, "asymmetry": 0.56}, "Te1": {"Vzz_1e21_V_per_m2": 4.29, "asymmetry": 0.85}, "Te2": {"Vzz_1e21_V_per_m2": 6.91, "asymmetry": 0.09}, "Te3": {"Vzz_1e21_V_per_m2": 3.08, "asymmetry": 0.76}}}, "structure": {"cell": {"a": 11.828, "b": 5.929, "c": 5.978}, "sites": [["Ge", "2a", 0, 0.233, 0], ["Ge", "4b", 0.25, 0.2628, 0.4998], ["Si", "2a", 0, 0.7764, 0.4968], ["Te", "2a", 0, 0.244, 0.5379], ["Te", "2a", 0, 0.7507, 0.0476], ["Te", "4b", 0.2465, 0.7504, 0.5385]], "relaxed_in": "r²SCAN+rVV10", "starting_structure": "a calculated one from the Alexandria database"}, "ground_state": {"method": "r²SCAN+rVV10", "program": "dft", "energy_above_hull_meV_per_atom": 110, "magnetic_order": "none"}, "notes_on_the_results": {"notes": ["By Löwdin's projections, Ge1's p orbital along the axis of Vzz holds 0.76 electrons, and the two across it 0.74 each on average; Ge2's p orbital along the axis of Vzz holds 0.76 electrons, and the two across it 0.74 each on average. These counts move charge from anions to cations, so they compare only between sites with like neighbours, and to about 0.03 electron. In our tests an imbalance of under 0.2 electron followed the gradient poorly.", "Where the asymmetry is near 1, Vzz's sign and axis say little.", "The remaining notes are on the crystal's structure and ground state.", "In r²SCAN+rVV10, a gap as narrow as this crystal's is often half the real one, or less."]}, "run_times": {"this_property": ["r²SCAN+rVV10 single point with electric field gradients (16 atoms, 100 k-points): 17 s on 16 vCPUs (AMD EPYC).", "r²SCAN+rVV10 single point (16 atoms, 100 k-points): 25 s on 16 vCPUs (AMD EPYC).", "Together these used 11 vCPU-minutes."]}}